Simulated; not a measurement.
{"series": "Ti in place of Mo at the grain boundaries of MoSi2 (C11b)", "what_changes": "the boundary", "about": "These values are gathered from the members' own records, and the series may have further members that aren't given here. A pair of members is compared in the methods that have both. The methods disagree on it if two put it in opposite orders, each by more than any stated margin, and it's otherwise too close to tell if one is within that margin. Signs are counted likewise. A percentage is null where the mean size is within the margin. Agreement between methods doesn't show that they're right.", "quantities": [{"quantity": "segregation energy, in eV: the guest's lowest form at the boundary less its lowest in the bulk, so negative where it's bound", "methods_and_checks": ["r²SCAN relaxations, from a learned potential's search, with the other methods as single points on those structures, scaled to their own lattices. They're at 0 K, with one guest in a small periodic cell. A guest is kept to its named sort of site, in the bulk too, though it may prefer another. In our tests on 6 cases in conducting compounds, twice the area moved the lowest segregation energy by 0.03 eV on average (3% of the mean size, and at most 0.05 eV), and the change in the work of separation by 0.02 eV on average (2% of the mean size, and at most 0.03 eV). Harder searches on other potentials found a form over 0.05 eV lower, in the bulk or at the boundary, in 1 of 20 random cases, and on the faces in 1 of 20. The wider cells were of NiAl, RuAl and TiN, the searches were in those, ZrN and TaN, and neither had a silicide or an antisite. The perfect crystal's energy, from which a segregation energy counts, is corrected to a cell of 432 sites, by a method's own change there, or else by that of r²SCAN (or RPBE, for RPBE+D4). In MoSi2 and WSi2 a defect's energy can converge slowly with the cell's size. So a weak binding's sign may differ at a lower coverage. Too few measurements could be compared to pass or fail our segregation energies in conducting compounds. Against the only one, a loosely measured free energy in NiAl, r²SCAN bound the guest too strongly, by 438% of the measured size."], "members": [{"member": "(103)[010] symmetric tilt boundary", "r²SCAN": -0.54, "PBEsol": -0.45, "RPBE": -0.44}, {"member": "(211) twin boundary", "r²SCAN": -0.59, "PBEsol": -0.52, "RPBE": -0.5}, {"member": "(112)[1-10] symmetric tilt boundary", "r²SCAN": -0.91, "PBEsol": -0.83, "RPBE": -0.82}, {"member": "(114)[1-10] symmetric tilt boundary", "r²SCAN": -0.69, "PBEsol": -0.64, "RPBE": -0.63}], "agreement": {"margin": 0.05, "all methods": {"on_each_member's_sign": {"agree": 4, "disagree": 0}, "on_each_pair's_order": {"agree": 5, "disagree": 0, "too_close_to_tell": 1}}, "PBEsol against r²SCAN": {"on_each_member's_sign": {"agree": 4, "disagree": 0}, "on_each_pair's_order": {"agree": 5, "disagree": 0, "too_close_to_tell": 1}, "mean_difference": 0.0725, "mean_absolute_difference_as_percent_of_the_mean_size": 10.6, "mean_absolute_difference_in_changes_between_members_as_percent_of_their_mean_size": 10.7}, "RPBE against r²SCAN": {"on_each_member's_sign": {"agree": 4, "disagree": 0}, "on_each_pair's_order": {"agree": 5, "disagree": 0, "too_close_to_tell": 1}, "mean_difference": 0.085, "mean_absolute_difference_as_percent_of_the_mean_size": 12.5, "mean_absolute_difference_in_changes_between_members_as_percent_of_their_mean_size": 9.9}}}, {"quantity": "change in the ideal work of separation, in eV for each guest, when the boundary is parted into two free faces, with the guest in its lowest form on or just under either face", "methods_and_checks": ["r²SCAN relaxations, from a learned potential's search, with the other methods as single points on those structures, scaled to their own lattices. They're at 0 K, with one guest in a small periodic cell. A guest is kept to its named sort of site, in the bulk too, though it may prefer another. In our tests on 6 cases in conducting compounds, twice the area moved the lowest segregation energy by 0.03 eV on average (3% of the mean size, and at most 0.05 eV), and the change in the work of separation by 0.02 eV on average (2% of the mean size, and at most 0.03 eV). Harder searches on other potentials found a form over 0.05 eV lower, in the bulk or at the boundary, in 1 of 20 random cases, and on the faces in 1 of 20. The wider cells were of NiAl, RuAl and TiN, the searches were in those, ZrN and TaN, and neither had a silicide or an antisite. Too few measurements could be compared to pass or fail our changes to cohesion in conducting compounds. r²SCAN had the right sign for 0 of 2 guests that mechanical tests find to strengthen NiAl's boundaries, or for 2 of 2 with the guest left where the cut finds it. No other compound was checked."], "members": [{"member": "(103)[010] symmetric tilt boundary", "r²SCAN": -0.53, "PBEsol": -0.52, "RPBE": -0.51}, {"member": "(211) twin boundary", "r²SCAN": -0.23, "PBEsol": -0.23, "RPBE": -0.21}, {"member": "(112)[1-10] symmetric tilt boundary", "r²SCAN": 0.12, "PBEsol": 0.12, "RPBE": 0.11}, {"member": "(114)[1-10] symmetric tilt boundary", "note": "In r²SCAN, on the faces, the cell without the guest is magnetic, which may be an artefact. So its faces are metastable, and the value of a guest that disturbs them is unsure by up to about 0.4 eV.", "r²SCAN": -0.35, "PBEsol": -0.39, "RPBE": -0.35}], "agreement": {"margin": 0.05, "all methods": {"on_each_member's_sign": {"agree": 4, "disagree": 0}, "on_each_pair's_order": {"agree": 6, "disagree": 0}}, "PBEsol against r²SCAN": {"on_each_member's_sign": {"agree": 4, "disagree": 0}, "on_each_pair's_order": {"agree": 6, "disagree": 0}, "mean_difference": -0.0075, "mean_absolute_difference_as_percent_of_the_mean_size": 4.1, "mean_absolute_difference_in_changes_between_members_as_percent_of_their_mean_size": 7.2}, "RPBE against r²SCAN": {"on_each_member's_sign": {"agree": 4, "disagree": 0}, "on_each_pair's_order": {"agree": 6, "disagree": 0}, "mean_difference": 0.0075, "mean_absolute_difference_as_percent_of_the_mean_size": 4.1, "mean_absolute_difference_in_changes_between_members_as_percent_of_their_mean_size": 5.3}}}]}